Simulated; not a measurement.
{"formula": "Mg4PtZn3", "space_group": "P4/mmm", "property": "relaxed structure and formation energy", "method": {"name": "r²SCAN", "program": "our DFT code", "known_error": "On alloys and other crystals with few anions or none in our tests, it missed measured formation enthalpies by 0.05 eV per atom and volumes by 1.5% on average. Its competing phases and elements may have used any of our builds. Put on one zero, their energies agreed within 0.13 meV per atom in nine of ten, but about one magnetic run in fifty ended in another state."}, "notes": ["The values with spin–orbit coupling rest on a further run, with no atom moved. All the others leave it out. In our tests on six compounds, our DFT code and VASP differed by 0.01 eV per atom on average in the coupling's effect on the formation energy.", "The hull is built from a list of measured and predicted phases of these elements, in the same method. Most of those were relaxed by a learned potential and then loosely by DFT, which in a few left the potential's cell as it was.", "In our tests the cohesive energies of 22 transition metals missed by 0.4 eV per atom on average, and a compound carries its elements' errors in proportion.", "The states at the Fermi level are averaged over about 0.1 eV.", "A label such as Mg1 counts that element's sites, in the structure's order.", "The formation energy is relative to hcp Mg, fcc Pt and hcp Zn.", "Our list of phases has no other structure of this formula, so none was compared."], "caution": "Some of these results are doubtful; see the notes after them.", "structure": {"cell": {"a": 3.233, "c": 12.891}, "sites": [["Mg", "2g", 0, 0, 0.1142], ["Mg", "2g", 0, 0, 0.3705], ["Pt", "1c", 0.5, 0.5, 0], ["Zn", "1d", 0.5, 0.5, 0.5], ["Zn", "2h", 0.5, 0.5, 0.2404]], "relaxed_in": "r²SCAN", "before_relaxation": {"source": "a guess, made by putting other elements into a known structure and scaling its cell", "space_group": "P4/mmm", "cell": {"a": 3.121, "c": 14.21}, "sites": [["Mg", "2g", 0, 0, 0.0986], ["Mg", "2g", 0, 0, 0.3655], ["Pt", "1c", 0.5, 0.5, 0], ["Zn", "1d", 0.5, 0.5, 0.5], ["Zn", "2h", 0.5, 0.5, 0.2321]]}}, "values": {"formation_energy_eV_per_atom": -0.295, "energy_above_hull_meV_per_atom": 100, "cohesive_energy_eV_per_atom": 2.41, "band_gap_eV": 0.0, "states_at_fermi_level_per_eV_per_atom": 0.31, "unenhanced_sommerfeld_coefficient_mJ_per_K2_per_mol_of_atoms": 0.72, "density_g_per_cm3": 6.02, "volume_Å3_per_atom": 16.85, "magnetic_order": "none", "formation_energy_with_spin_orbit_eV_per_atom": -0.284, "band_gap_with_spin_orbit_eV": 0.0, "states_at_fermi_level_with_spin_orbit_per_eV_per_atom": 0.31, "dimensions_of_bonding": 3, "is_polar": false, "nearest_neighbours_Å": {"Mg–Pt": 2.72, "Mg–Zn": 2.81}, "neighbours": {"Mg1": "4 Pt at 2.72 Å, 4 Zn at 2.81 Å and 6 Mg (1 at 2.94, 4 at 3.23 and 1 at 3.31 Å)", "Mg2": "8 Zn (4 at 2.83 and 4 at 2.84 Å) and 6 Mg (4 at 3.23, 1 at 3.31 and 1 at 3.34 Å)", "Pt": "8 Mg at 2.72 Å and 2 Zn at 3.10 Å", "Zn1": "8 Mg at 2.83 Å and 4 Zn at 3.23 Å", "Zn2": "8 Mg (4 at 2.81 and 4 at 2.84 Å), 1 Pt at 3.10 Å and 4 Zn at 3.23 Å"}, "shortest_distances_of_other_pairs_Å": {"Pt–Pt": 3.23}, "lowest_mixture_of_other_formulas": [{"formula": "MgZn2", "space_group": "P6_3/mmc", "share_of_atoms": 0.45, "formation_energy_eV_per_atom": -0.165, "structure_is_from": "the Materials Project"}, {"formula": "Mg3Pt", "space_group": "P6_3cm", "share_of_atoms": 0.4, "formation_energy_eV_per_atom": -0.62, "structure_is_from": "the Materials Project"}, {"formula": "Mg2PtZn3", "space_group": "R-3m", "share_of_atoms": 0.15, "formation_energy_eV_per_atom": -0.485, "structure_is_from": "Alexandria"}], "energy_above_that_mixture_meV_per_atom": 100}, "notes_on_the_results": {"notes": ["DFT reaches this structure both by itself and after a learned potential has taken the relaxation's first steps. No distortion of lower symmetry was looked for, except any that an order of spins or orbitals brings, so the crystal may be unstable against one.", "In a separate calculation of its elastic constants at 0 K, a strain lowered the structure's energy, so it came out mechanically unstable. These values are for it undistorted.", "No lower state came from starting with parallel spins."]}, "run_times": {"relaxation_and_ground_state": ["The learned potential PET-MAD, first guess at the structure, which DFT may not use (8 atoms): 11 s on 4 vCPUs (AMD EPYC).", "Our DFT code, r²SCAN single point, 6 runs (8 atoms): from 7 s (256 k-points, light settings) to 13 s (256 k-points, spin-polarised, light settings) on 4 vCPUs (AMD EPYC), summing to 57 s.", "Our DFT code, r²SCAN relaxation, 4 runs (8 atoms): from 15 s (98 k-points, 7 steps) to 20 s (288 k-points, 10 steps) on 4 vCPUs (AMD EPYC), summing to 70 s.", "Our DFT code, r²SCAN relaxation (8 atoms, 676 k-points, 5 steps): 14 s on 16 vCPUs (AMD EPYC).", "Our DFT code, r²SCAN single point with band energies (8 atoms, 324 k-points, bands at 175 k-points): 12 s on 4 vCPUs (AMD EPYC).", "Our DFT code, r²SCAN single point with density of states (8 atoms, 243 k-points, 1,944-point k-mesh for the density of states): 13 s on 4 vCPUs (AMD EPYC).", "Our DFT code, r²SCAN+SOC single point with density of states (8 atoms, 243 k-points, 1,944-point k-mesh for the density of states): 16 s on 16 vCPUs (AMD EPYC).", "Together these used 19 vCPU-minutes."]}}